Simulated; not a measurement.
{"formula": "TlErS2", "space_group": "R-3m", "property": "effective masses", "method": {"name": "r²SCAN+rVV10 without spin–orbit coupling or phonons, as the bare bands' conductivity masses, averaged over each edge's carriers at 300 K", "program": "Our DFT code and BoltzTraP2 26.3.1", "known_error": "We have no test with 4f electrons in the core, and in our tests against HSE06 with spin–orbit coupling, r²SCAN's mean masses were 8% off for the electrons of 12 semiconductors and 13% off for the holes of nine, which were mostly too light."}, "notes": ["A carrier's mass is the harmonic mean over directions.", "The distance to the next band is the least at one k-point, among the states within 0.1 eV of the edge.", "Spin–orbit coupling on its heavy atoms can change the masses markedly.", "Real 4f levels, which are left out, can lie within the gap, and then take the place of a band edge.", "Coordinates of k are in the reciprocal axes of the conventional cell.", "The remaining notes are on the crystal's structure and ground state.", "Er is calculated as trivalent, with its 4f electrons held in the core, so their moment and levels are left out. Its PAW file is pslibrary's, regenerated with an added f projector that was set by agreement with VASP.", "The gap in r²SCAN+rVV10 is typically 20 to 30% too narrow, by our tests.", "With spin–orbit coupling a gap in r²SCAN+rVV10 is usually too narrow, so it needn't be nearer the real one than the gap without.", "The ground state's values with spin–orbit coupling are our DFT code's without it, plus the changes that VASP finds in r²SCAN, since our DFT code can't add it with our PAW files that hold 4f electrons in the core."], "caution": "The crystal's structure or ground state is in some doubt; see the notes after the results.", "structure": {"cell": {"a": 3.945, "c": 22.391}, "sites": [["Tl", "3a", 0, 0, 0], ["Er", "3b", 0, 0, 0.5], ["S", "6c", 0, 0, 0.2326]], "relaxed_in": "r²SCAN+rVV10", "starting_structure": "a measured one from the Crystallography Open Database"}, "values": {"electron_mass_mₑ": 0.9, "electron_masses_by_direction_mₑ": {"in the ab plane": 1.1, "along c": 0.68}, "electron_density_of_states_mass_mₑ": 2.1, "effective_density_of_conduction_states_at_300_K_per_cm3": 7.5e+19, "conduction_bottom_at": "zone-boundary point k = (0, 0.5, 1)", "distance_to_the_next_conduction_band_eV": 0.27, "hole_mass_mₑ": 0.36, "hole_masses_by_direction_mₑ": {"in the ab plane": 0.64, "along c": 0.19}, "hole_density_of_states_mass_mₑ": 0.41, "effective_density_of_valence_states_at_300_K_per_cm3": 6.7e+18, "valence_top_at": "zone-boundary point k = (0, 0, 1.5)", "distance_to_the_next_valence_band_eV": 1.02}, "ground_state": {"method": "r²SCAN+rVV10", "program": "our DFT code", "energy_above_hull_meV_per_atom": 0, "magnetic_order_without_4f_moments": "none"}, "notes_on_the_results": {"notes": ["The remaining notes are on the crystal's structure and ground state.", "The ground state's band edges weren't searched for again with spin–orbit coupling, so its gap with that may be too wide."]}, "run_times": {"this_property": ["Our DFT code, r²SCAN+rVV10 single point with band energies, 6 runs (4 atoms, 100 k-points): from 4 s (bands at 97 k-points) to 13 s (bands at 320 k-points) on 4 vCPUs, summing to 53 s.", "BoltzTraP2, band interpolation and Boltzmann transport (4 atoms, 3 bands, 648 irreducible k-points): 38 s on 4 vCPUs (AMD EPYC).", "Together these used 6.1 vCPU-minutes."]}}